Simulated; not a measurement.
{"formula": "Y3Ga5O12", "space_group": "Ia-3d", "property": "an insulator's optical gap, which is its quasiparticle gap less the exciton's binding", "method": {"name": "G₀W₀ with the Bethe–Salpeter equation, starting from the crystal as relaxed in r²SCAN", "program": "dft", "as_run": ["Optical gap by G₀W₀ and the Bethe–Salpeter equation, in the DFT code, from r²SCAN's states on its structure from r²SCAN. Spin–orbit coupling, phonons and the ions' screening are left out."], "by_quantity": ["optical gap: G₀W₀ and the Bethe–Salpeter equation, for the lowest exciton, which may be dark or indirect"], "in_general": "The lowest singlet exciton's binding energy is taken off G₀W₀'s gap from r²SCAN, which copper can make 1 eV too low. Spin–orbit coupling, phonons and the ions' screening are left out. The result missed 45 measured optical gaps above 3 eV by 0.4 eV on average, against HSE06's 0.8. It was 0.3 eV too high in d⁰ and f⁰ oxides under 5 eV, probably partly because our basis is incomplete, and averaged 0.3 too low above 5 eV. The DFT code calculates the quasiparticle levels and solves the equation. Our own scripts extrapolate both in k-points and basis, subtract the binding from the gap, and use the Wannier–Mott formula for an exciton that is too wide.", "caveats": ["No parameter was fitted to measurement, but r²SCAN is G₀W₀'s usual start here because it came nearest to measured gaps in tests, which may have included this crystal."]}, "notes": ["Optical gap by G₀W₀ and the Bethe–Salpeter equation, in the DFT code, from r²SCAN's states on its structure from r²SCAN. Spin–orbit coupling, phonons and the ions' screening are left out."], "structure": {"cell": {"a": 12.282}, "sites": [["Y", "24c", 0.125, 0, 0.25], ["Ga", "16a", 0, 0, 0], ["Ga", "24d", 0.375, 0, 0.25], ["O", "96h", 0.0276, 0.0552, 0.6499]], "relaxed_in": "r²SCAN", "starting_structure": "a measured one from the Crystallography Open Database"}, "values": {"optical_gap_by_G₀W₀_and_the_Bethe–Salpeter_equation_in_eV": 5.74, "energy_of_the_lowest_direct_exciton_by_G₀W₀_and_the_Bethe–Salpeter_equation_in_eV": 5.74, "excess_of_the_least_direct_gap_over_the_band_gap_by_G₀W₀_before_the_exciton_in_eV": 0, "binding_energy_of_the_exciton_that_the_optical_gap_counts_in_eV": 0.3, "band_gap_by_G₀W₀_before_the_exciton_in_eV": 6.04, "is_found_to_have_a_dark_or_weak_lowest_exciton_with_no_bright_line_within_0.4_eV_(counted_as_no_if_its_brightness_isn't_calculated)": false}, "notes_on_the_results": {"notes": ["Band gap by G₀W₀: 6.04 eV, direct, at Γ. Other k-points, in another valley or along a flat band, lie so near an edge in energy that whether the gap is direct is too close to tell. Taken at face value, the valence band is 0.04 eV lower at N than at Γ.", "On r²SCAN's bands, all moved by one shift, the equation binds the lowest singlet exciton by 0.31 eV below the least direct gap, with an electronic permittivity of 3.55 in the random-phase approximation, after numerical corrections to the 0.33 and 0.31 eV that meshes of 64 and 125 k-points give. On G₀W₀'s own levels, by a run on a coarse mesh, that becomes 0.30 eV.", "The lowest singlet (3 states alike) is dark, with an oscillator strength under 0.0001 per nm³. It sets the optical gap all the same, since it can still absorb a little, by itself or with a phonon. The first bright line lies about 14 meV above it.", "Optical gap: 5.74 eV, with a numerical error of about 0.08 eV."], "on_the_method": {"uncertainty_of_the_calculation": {"optical gap": "0.08 eV"}}}, "run_times": {"this_calculation": ["G₀W₀@r²SCAN quasiparticle energies with their ground state, 2 runs (80 atoms, 2,443 bands, 100 eV screening cutoff): 4.7 min (1 k-point) and 15 min (2 k-points) on 16 vCPUs (AMD EPYC).", "G₀W₀@r²SCAN quasiparticle energies with their ground state, 3 runs (80 atoms): from 18 min (1 k-point, 4,878 bands, 165 eV screening cutoff) to 2.2 h (1 k-point, 9,238 bands, 260 eV screening cutoff) on 60 vCPUs (AMD EPYC), summing to 2.8 h.", "G₀W₀@r²SCAN quasiparticle energies with their ground state (80 atoms, 1 k-point, 2,683 bands, 105 eV screening cutoff): 6.2 min on 32 vCPUs (AMD EPYC).", "r²SCAN single point with band energies, 2 runs (80 atoms, 4×4×4 k-mesh): 30 s (bands at 4 k-points) and 1.7 min (bands at 53 k-points) on 16 vCPUs (AMD EPYC).", "r²SCAN DFPT permittivity and Born charges with their ground state (80 atoms, 3×3×3 k-mesh): 7.0 min on 16 vCPUs (AMD EPYC).", "BSE@r²SCAN singlet and triplet excitons with their ground state and RPA screening, 2 runs (80 atoms, 2×2×2 k-mesh, 76 valence and 7 conduction bands, 744 empty bands in the screening, 50 eV screening cutoff): 3.6 to 8.1 min each on 16 vCPUs.", "BSE@r²SCAN singlet and triplet excitons with their ground state and RPA screening, 3 runs (80 atoms): from 11 min (32 k-points, 76 valence and 7 conduction bands, 744 empty bands in the screening, 50 eV screening cutoff) to 26 min (4×4×4 k-mesh, 76 valence and 7 conduction bands, 744 empty bands in the screening, 50 eV screening cutoff) on 32 vCPUs (AMD EPYC), summing to 61 min.", "BSE@r²SCAN singlet and triplet excitons with their ground state and RPA screening (80 atoms, 5×5×5 k-mesh, 76 valence and 7 conduction bands, 744 empty bands in the screening, 50 eV screening cutoff): 57 min on 60 vCPUs (AMD EPYC).", "BSE@G₀W₀@r²SCAN singlet exciton with its quasiparticle energies and ground state (80 atoms, 2×2×2 k-mesh, 76 valence and 7 conduction bands, 2,103 empty bands in the screening, 100 eV screening cutoff): 34 min on 16 vCPUs (AMD EPYC).", "Together these used 279 vCPU-hours."]}}